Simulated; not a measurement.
{"formula": "BaBS3", "space_group": "P1", "property": "band gap under pressure", "method": {"name": "r²SCAN+rVV10, from cells of slightly less and more volume with the shape and atoms relaxed, at 0 K", "program": "dft", "known_error": "In our tests of r²SCAN on nine mostly stiff crystals without moments, the gap's dE/d ln V was on average 1.0 eV from the measured one and its dE/dP 7 meV per GPa, though a soft crystal's error per GPa can be many times that."}, "notes": ["The remaining notes are on the crystal's structure and ground state.", "The gap in r²SCAN+rVV10 is typically 20 to 30% too narrow, by our tests."], "values": {"gap_slope_with_pressure_meV_per_GPa": -111, "gap_slope_with_log_volume_eV": 3.26, "least_direct_gap_slope_with_log_volume_eV": 2.89, "hydrostatic_bulk_modulus_GPa": 29.4}, "structure": {"cell": {"a": 4.38, "b": 6.617, "c": 9.372, "alpha": 70.56, "beta": 78.41, "gamma": 89.7}, "sites": [["Ba", "1a", 0, 0, 0], ["Ba", "1a", 0.2081, 0.6814, 0.5655], ["B", "1a", 0.2783, 0.3272, 0.232], ["B", "1a", 0.5497, 0.592, 0.8777], ["S", "1a", 0.3848, 0.5874, 0.0752], ["S", "1a", 0.42, 0.0743, 0.2376], ["S", "1a", 0.5927, 0.3672, 0.8095], ["S", "1a", 0.638, 0.8687, 0.751], ["S", "1a", 0.8134, 0.6377, 0.3421], ["S", "1a", 0.9913, 0.3358, 0.3994]], "relaxed_in": "r²SCAN+rVV10", "starting_structure": "a calculated one from the Alexandria database"}, "ground_state": {"method": "r²SCAN+rVV10", "program": "dft", "energy_above_hull_meV_per_atom": 55, "band_gap_eV": 1.86, "magnetic_order": "none"}, "notes_on_the_results": {"notes": ["With 2% less and more volume (steps of 0.02 in ln V), and the shape and atoms relaxed, the pressure changes by +0.62 and −0.56 GPa, which is a bulk modulus of 29.4 GPa. Each 1% of volume changes a by 0.37%, b by 0.38% and c by 0.28%, and the angles too.", "The r²SCAN+rVV10 gap changes by −62 meV when squeezed and by +68 meV when stretched, so dE/d ln V is 3.26 eV and dE/dP is −111.1 meV per GPa.", "The least direct gap changes by −54 meV when squeezed and by +62 meV when stretched, so its dE/d ln V is 2.89 eV and its dE/dP is −98.4 meV per GPa."]}, "run_times": {"this_property": ["r²SCAN+rVV10 relaxation in a fixed cell, 11 runs (10 atoms, 160 k-points): from 16 s (3 steps) to 40 s (7 steps) on 16 vCPUs (AMD EPYC), summing to 5.3 min.", "r²SCAN+rVV10 single point with band energies, 3 runs (10 atoms): from 7 s to 10 s (both of those: 36 k-points, bands at 90 k-points) on 16 vCPUs (AMD EPYC), summing to 26 s.", "Together these used 92 vCPU-minutes."]}}